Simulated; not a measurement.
{"formula": "CuC10N3H9Cl2", "space_group": "C2", "property": "magnetic ordering temperature, exchange couplings and magnons", "method": {"name": "r²SCAN+rVV10 fit to collinear orders' energies, with a classical Monte Carlo", "program": "The DFT code and UppASD 6.0.2", "known_error": "Our tests had too few crystals with such spins to give its error."}, "notes": ["These values belong to the calculated collinear order, which may well not be the real one, and another order would have others.", "The couplings are from the energies of collinear orders, with the relaxed crystal held. 10 runs were made, in cells of up to 50 atoms. The k-meshes have 32 to 48 points.", "This fit gave KCuF₃ five times its measured temperature, so with spins on Cu its temperatures may be far too high.", "The model leaves out anisotropy, which can hold a collinear order against a small gain.", "The Curie–Weiss temperature is much rougher than an ordering temperature, and can have the wrong sign where couplings compete.", "A coupling's neighbours are the number of such pairs that an atom of its first site has, on average.", "With the same couplings, quantum spins S would have mean-field and Curie–Weiss temperatures (S + 1)/S times as large as these classical ones.", "The remaining notes are on the crystal's structure and ground state.", "r²SCAN binds monovalent Cu in halides too weakly against divalent Cu and the metal, by 0.3 to 0.5 eV for each Cu atom in our tests against measurement. So it makes the real CuCl, CuBr and CuI unstable, and halides with less Cu too stable.", "Without a U, the gap in r²SCAN+rVV10 of a compound with moments on an open d shell can be several times too narrow.", "r²SCAN+rVV10 can choose the wrong magnetic order, or give one to a crystal that really has none."], "caution": "Some of these results are doubtful; see the notes after them.", "structure": {"cell": {"a": 14.042, "b": 7.662, "c": 4.98, "beta": 94.01}, "sites": [["Cu", "2a", 0, 0.0024, 0], ["C", "4c", 0.0589, 0.6546, 0.2012], ["C", "4c", 0.1048, 0.541, 0.39], ["C", "4c", 0.1292, 0.893, 0.423], ["C", "4c", 0.1633, 0.6093, 0.5971], ["C", "4c", 0.1759, 0.7895, 0.6155], ["N", "2a", 0, 0.5821, 0], ["N", "4c", 0.0715, 0.8283, 0.2184], ["H", "2a", 0, 0.449, 0], ["H", "4c", 0.0926, 0.4019, 0.3704], ["H", "4c", 0.1358, 0.0336, 0.4285], ["H", "4c", 0.1978, 0.523, 0.7462], ["H", "4c", 0.2205, 0.8487, 0.7763], ["Cl", "4c", 0.1169, 0.1944, 0.9356]], "relaxed_in": "r²SCAN+rVV10", "starting_structure": "a measured one from the Crystallography Open Database"}, "values": {"curie_temperature_K": null, "mean_field_temperature_K": null, "curie_weiss_temperature_K": -1.1, "model_keeps_the_order": false, "magnon_bandwidth_meV": null, "mean_spins_with_what_they_induce_μB": {"Cu": 1.0}, "chief_couplings": [{"pair": "Cu–Cu", "distance_Å": 4.98, "neighbours": 2, "J_meV": -0.15}, {"pair": "Cu–Cu", "distance_Å": 7.66, "neighbours": 2, "J_meV": -0.01}, {"pair": "Cu–Cu", "distance_Å": 8.0, "neighbours": 4, "J_meV": 0.0}, {"pair": "Cu–Cu", "distance_Å": 9.14, "neighbours": 4, "J_meV": 0.01}, {"pair": "Cu–Cu", "distance_Å": 9.16, "neighbours": 4, "J_meV": 0.0}]}, "ground_state": {"method": "r²SCAN+rVV10", "program": "dft", "energy_above_hull_meV_per_atom": 228, "magnetic_order": "ferromagnetic", "kind_of_order_is_decided_in_this_method": false}, "notes_on_the_results": {"notes": ["They are fitted to E = −Σ J e·e over pairs of unit vectors, so a positive J favours parallel spins. There are 5 couplings, out to 9.2 Å, which take in those of longer bonds. They have as many terms as there are energies, so nothing tests the fit. One of the orders lies 0.32 meV per spin below the calculated order.", "All of one atom's couplings add up to: Cu −0.30 meV.", "Cooled in UppASD, the model ends in a spiral or canted state, 0.33 meV per spin below this order. In that state the Cu–Cu pairs at 4.98 Å that are parallel in this order have a mean cosine of −1.00, and the Cu–Cu pairs at 7.66 Å that are parallel in this order have a mean cosine of −0.99.", "In a classical Monte Carlo (UppASD) the cooled state orders at 0.47 K, against 1.4 K in mean field. Since that state isn't the collinear order that was calculated, neither of its temperatures is given as a value. In one direction its order has next to no stiffness, since its layers or chains are hardly coupled or since couplings cancel, and a lone layer or chain of such spins never quite orders. So the Monte Carlo's figure is only an estimate: the temperature at which the order spreads across the finite sample that was simulated, or across one of its layers. Whether and where the real crystal orders would depend on its anisotropy and on quantum fluctuations, which are left out.", "The remaining notes are on the crystal's structure and ground state.", "Its volume ends 6% smaller than in the measured structure from which it began. The calculation leaves out thermal and zero-point expansion.", "The magnetic order is undecided, since the lowest states are too close to rank with confidence.", "The gap depends on the order: in r²SCAN+rVV10 and on the same k-points, another state, with opposed spins and no net moment, has a gap that is 0.06 eV wider."]}, "run_times": {"this_property": ["r²SCAN+rVV10 single point, 10 runs (50 atoms, spin-polarised): from 12 s (36 k-points) to 37 s (48 k-points) on 16 vCPUs, summing to 3.8 min.", "UppASD, classical Heisenberg Monte Carlo temperature scan with the model's ground state (1 spin and 8 couplings per cell, supercells of some thousands of spins): 88 s on 16 vCPUs (AMD EPYC).", "Together these used 84 vCPU-minutes."]}}